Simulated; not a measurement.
{"formula": "Ni5Cu4", "space_group": "I4/mmm", "property": "electric field gradients and quadrupole couplings", "method": {"name": "r²SCAN", "program": "our DFT code", "known_error": "In our tests on 74 crystals, none a known magnet or with a U, 83 quadrupole couplings lay typically 10% from the measured ones, but small ones can be far off, and in four salts with nearly degenerate d orbitals Fe's Mössbauer splittings were mostly 1.6 to 3 times too large."}, "notes": ["The gradients are for atoms at rest. Vzz is the tensor's principal value of largest size. A coupling is the size of eQVzz/h, for the isotope's tabulated quadrupole moment Q (Stone, IAEA, INDC(NDS)-0833, 2021). A site's number counts its element's sites in the structure's order.", "The gradients are those of the magnetic state, whose order, uneven filling of the orbitals or slight distortion can give a site a gradient or an asymmetry that the structure's symmetry forbids. Where it makes a site's atoms differ, the largest is given. An NQR line leaves out the hyperfine field of that order, which would split it.", "The remaining notes are on the crystal's structure and ground state.", "r²SCAN can give a metal moments that are too large, or that the real one lacks, and can choose the wrong order."], "caution": "Some of these results are doubtful; see the notes after them.", "values": {"sites": {"Ni1": {"Vzz_1e21_V_per_m2": 2.07, "asymmetry": 0.0, "isotope": "61Ni", "quadrupole_coupling_size_MHz": 8.1, "highest_NQR_line_MHz": 4.05}, "Ni2": {"Vzz_1e21_V_per_m2": -1.58, "asymmetry": 0.91, "isotope": "61Ni", "quadrupole_coupling_size_MHz": 6.2, "highest_NQR_line_MHz": 3.5}, "Cu": {"Vzz_1e21_V_per_m2": 0.16, "asymmetry": 0.12, "Vzz_axis": "at right angles to c (towards a neighbouring Ni)", "isotope": "63Cu", "quadrupole_coupling_size_MHz": 0.84, "highest_NQR_line_MHz": 0.421}}}, "structure": {"cell": {"a": 7.454, "c": 3.518}, "sites": [["Ni", "2a", 0, 0, 0], ["Ni", "8h", 0.3355, 0.3355, 0], ["Cu", "8i", 0.331, 0, 0]], "relaxed_in": "r²SCAN", "starting_structure": "a calculated one from the Alexandria database"}, "ground_state": {"method": "r²SCAN", "program": "our DFT code", "energy_above_hull_meV_per_atom": 58, "magnetic_order": "ferromagnetic", "kind_of_order_is_decided_in_this_method": false}, "notes_on_the_results": {"notes": ["At Cu, a coarser mesh of k-points changes the gradient by 6%.", "Among the atoms of Cu, Vzz lies along 2 different directions.", "By Löwdin's projections, Cu's d orbitals hold 9.76 electrons, and dxy + dx²−y² − (dxz + dyz)/2 − dz² is +0.01, with z along the axis of Vzz. These counts move charge from anions to cations, so they compare only between sites with like neighbours, and to about 0.03 electron. A positive imbalance makes Vzz more positive, but uneven p orbitals, which aren't counted, often outweigh it.", "The gradient at Ni1 and Ni2 is less sure than the known error says. In our repeats of gradients over 0.3 × 10²¹ V/m² that passed our other checks, our DFT code's and VASP's sizes differed by over a quarter at 17 of 48 sites of Ni and 12 of 44 of Ir, against 4% of all others.", "At Ni1 and Ni2, a coarser mesh of k-points may change the gradient by up to a quarter, or by 0.04 × 10²¹ V/m² where it is small.", "Where the asymmetry is near 1, Vzz's sign and axis say little.", "The remaining notes are on the crystal's structure and ground state.", "The magnetic order is undecided, since the lowest states are too close to rank with confidence."]}, "run_times": {"this_property": ["Our DFT code, r²SCAN single point with electric field gradients, 2 runs (9 atoms, spin-polarised): 46 s (2,187 k-points) and 89 s (3,993 k-points) on 16 vCPUs (AMD EPYC).", "Our DFT code, r²SCAN single point (9 atoms, 1,280 k-points, spin-polarised): 44 s on 16 vCPUs (AMD EPYC).", "Together these used 48 vCPU-minutes."]}}